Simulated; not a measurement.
{"formula": "CuMnTeS", "space_group": "R3m", "property": "band gap", "method": {"name": "HSE06, without phonons or spin–orbit coupling", "program": "dft", "known_error": "In our tests HSE06 left no gap in two magnets that are measured to have one of about 1 eV or more."}, "notes": ["The calculation keeps the crystal's symmetry, so it could miss a gap that needs orbitals or charges to order, or atoms to pair.", "The remaining notes are on the crystal's structure and ground state.", "A non-collinear magnetic order, of which none was calculated, may be lower.", "Without a U, r²SCAN can turn an insulating sulfide or selenide with moments into a metal, as r²SCAN did GaV₄S₈ in our tests, though most such metals had no gap in HSE06 either.", "r²SCAN can give a metal moments that are too large, or that the real one lacks, and can choose the wrong order."], "caution": "The crystal's structure or ground state is in some doubt; see the notes after the results.", "values": {"band_gap_eV": 0.0}, "structure": {"cell": {"a": 3.969, "c": 20.346}, "sites": [["Cu", "3a", 0, 0, 0], ["Mn", "3a", 0, 0, 0.4779], ["Te", "3a", 0, 0, 0.6132], ["S", "3a", 0, 0, 0.1112]], "relaxed_in": "r²SCAN", "starting_structure": "a calculated one from the Alexandria database"}, "ground_state": {"method": "r²SCAN", "program": "dft", "energy_above_hull_meV_per_atom": 77, "band_gap_eV": 0.0, "band_gap_with_spin_orbit_eV": 0.0, "magnetic_order": "antiferromagnetic"}, "notes_on_the_results": {"notes": ["The remaining notes are on the crystal's structure and ground state.", "In its magnetic order, a distortion strains the crystal by up to 1.5% and shifts atoms by up to 0.01 Å, which is averaged out in the structure that is given."]}, "run_times": {"this_property": ["HSE06 single point with band energies, 2 runs (8 atoms, 80 k-points, bands at 8 k-points, spin-polarised): 57 to 58 s each on 16 vCPUs (AMD EPYC).", "PBEsol+U single point, 2 runs (8 atoms, 18 k-points, spin-polarised): 7 to 8 s each on 4 vCPUs (AMD EPYC).", "PBEsol+U search for the lowest filling of the orbitals (8 atoms, 18 k-points, spin-polarised, light settings): 9 s on 4 vCPUs (AMD EPYC).", "Together these used 32 vCPU-minutes."]}}